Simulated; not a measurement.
{"formula": "Na2B4O7", "space_group": "P-1", "property": "relaxed structure and ground state", "method": {"name": "rVV10", "program": "VASP 6.6.1", "in_general": "The crystal is relaxed with density functional theory in VASP, a plane-wave PAW code, using rVV10, a nonlocal van der Waals functional, with spin. DFT starts from a learned potential's guess (PET-MAD or PET-OMat) where that lies near the starting structure, and from the starting structure too where the guess goes far. A few collinear magnetic orders are tried wherever a moment survives, and the relaxation keeps the starting symmetry unless such an order lowers it. All this is at 0 K, for perfectly ordered crystals, without zero-point energy, spin–orbit coupling or a Hubbard U. VASP gives the energies, forces and stresses, and our own optimiser moves the atoms and the cell, with the stress corrected for the finite cutoff."}, "values": {"volume_Å3_per_atom": 11.34, "density_g_per_cm3": 2.27, "formation_energy_eV_per_atom": -2.459, "band_gap_eV": 4.28, "least_direct_gap_eV": 4.33, "magnetic_order": "none"}, "structure": {"cell": {"a": 6.554, "b": 8.619, "c": 10.497, "alpha": 93.37, "beta": 94.86, "gamma": 90.61}, "sites": [["Na", "2i", 0.0286, 0.0377, 0.2659], ["Na", "2i", 0.0573, 0.5768, 0.6449], ["Na", "2i", 0.3226, 0.1596, 0.4807], ["Na", "2i", 0.3898, 0.3726, 0.8847], ["B", "2i", 0.1108, 0.323, 0.0762], ["B", "2i", 0.1546, 0.7383, 0.0942], ["B", "2i", 0.1741, 0.7797, 0.4793], ["B", "2i", 0.2491, 0.7412, 0.8702], ["B", "2i", 0.3469, 0.5534, 0.3718], ["B", "2i", 0.3851, 0.8132, 0.3025], ["B", "2i", 0.4306, 0.3218, 0.2297], ["B", "2i", 0.448, 0.9508, 0.7829], ["O", "2i", 0.0279, 0.8222, 0.5511], ["O", "2i", 0.0246, 0.7087, 0.8368], ["O", "2i", 0.0505, 0.3062, 0.9441], ["O", "2i", 0.1897, 0.801, 0.2165], ["O", "2i", 0.1972, 0.612, 0.4491], ["O", "2i", 0.2833, 0.9067, 0.8454], ["O", "2i", 0.302, 0.7204, 0.0102], ["O", "2i", 0.3077, 0.3685, 0.1104], ["O", "2i", 0.3188, 0.8766, 0.4283], ["O", "2i", 0.3523, 0.3965, 0.3486], ["O", "2i", 0.3578, 0.6368, 0.7864], ["O", "2i", 0.399, 0.1512, 0.2467], ["O", "2i", 0.4494, 0.1006, 0.7441], ["O", "2i", 0.4705, 0.6547, 0.3169]], "relaxed_in": "rVV10", "starting_structure": "a measured one from the Crystallography Open Database", "before_relaxation": {"space_group": "P-1", "cell": {"a": 6.549, "b": 8.626, "c": 10.491, "alpha": 93.25, "beta": 94.87, "gamma": 90.84}, "sites": [["Na", "2i", 0.0229, 0.0362, 0.2725], ["Na", "2i", 0.0608, 0.5781, 0.6437], ["Na", "2i", 0.3247, 0.1606, 0.4823], ["Na", "2i", 0.3898, 0.367, 0.8875], ["B", "2i", 0.1079, 0.3192, 0.0778], ["B", "2i", 0.1555, 0.7444, 0.0909], ["B", "2i", 0.1715, 0.7778, 0.4741], ["B", "2i", 0.2507, 0.7399, 0.8685], ["B", "2i", 0.3445, 0.556, 0.3666], ["B", "2i", 0.3817, 0.8155, 0.2994], ["B", "2i", 0.4291, 0.3227, 0.2288], ["B", "2i", 0.4489, 0.9466, 0.7797], ["O", "2i", 0.0253, 0.8189, 0.5449], ["O", "2i", 0.0281, 0.7053, 0.8351], ["O", "2i", 0.049, 0.2966, 0.9473], ["O", "2i", 0.1913, 0.8067, 0.2124], ["O", "2i", 0.1965, 0.6127, 0.4443], ["O", "2i", 0.284, 0.9026, 0.8408], ["O", "2i", 0.3016, 0.7226, 0.008], ["O", "2i", 0.3049, 0.3636, 0.1101], ["O", "2i", 0.3144, 0.8756, 0.4243], ["O", "2i", 0.3513, 0.4007, 0.345], ["O", "2i", 0.3607, 0.6348, 0.7879], ["O", "2i", 0.4005, 0.1544, 0.2497], ["O", "2i", 0.4516, 0.096, 0.7425], ["O", "2i", 0.4653, 0.6584, 0.3116]]}}, "measured": ["Measured at 298 K: a = 6.549 Å, b = 8.626 Å, c = 10.491 Å, α = 93.25°, β = 94.87° and γ = 90.84° (Nishiyasu and Kyono, Journal of Mineralogical and Petrological Sciences, 2023; COD 1570775). The relaxed volume is 0.1% larger. In the measured cell, the relaxed fractional coordinates put every atom within 0.10 Å of its measured place."], "notes_on_the_results": {"notes": ["Relaxed Na₂B₄O₇: space group P-1, 52 atoms in the primitive cell, 11.34 Å³ per atom, 2.27 g/cm³", "Neighbours: Na1 has 6 O at 2.27 to 2.87 Å [1 more O at 3.33 Å]. Na2 has 6 O at 2.28 to 2.70 Å. Na3 and Na4 have 7 O at 2.30 to 2.96 Å [more O from 3.28 Å]. B1, B2, B3, B5 and B8 have 3 O at 1.31 to 1.47 Å. B4, B6 and B7 have 4 O at 1.44 to 1.51 Å. O1 has 1 B at 1.31 Å and 3 Na (1 at 2.27, 1 at 2.30 and 1 at 2.39 Å). O2, O5, O10, O11 and O12 have 2 B at 1.36 to 1.51 Å (117 to 124° apart) and 2 Na at 2.28 to 2.70 Å. O3, O4, O6 and O7 have 2 B at 1.36 to 1.50 Å (118 to 130° apart) and 1 Na at 2.34 to 2.43 Å. O8 and O14 have 2 B at 1.36 to 1.51 Å (115 to 124° apart) and 2 Na (1 at 2.38 to 2.48 and 1 at 2.83 to 2.96 Å). O9 has 2 B at 1.42 and 1.50 Å (113° apart) and 3 Na (1 at 2.47, 1 at 2.49 and 1 at 2.87 Å). O13 has 2 B at 1.38 and 1.44 Å (129° apart) and 2 Na at 2.75 and 2.89 Å. The shortest Na–B distance is 2.69 Å and Na–Na 2.97 Å.", "Formation energy: −2.459 eV per atom, from bcc Na (space group Im-3m), α-rhombohedral B (space group R-3m) and O₂ molecules.", "Magnetism: no moments survive from a start with parallel spins.", "Band gap (rVV10): 4.28 eV, indirect, from the zone-boundary point k = (0, 0.5, −0.5) to Γ. The least direct gap is 4.33 eV, at Γ. Here k is in the reciprocal axes of the conventional cell."]}, "run_times": {"this_calculation": ["The learned potential PET-MAD, first guess at the structure, which DFT may not use (52 atoms): 20 s on 4 vCPUs (Intel Xeon).", "VASP, rVV10 single point, 2 runs (52 atoms): 3.2 min (12 k-points, spin-polarised, light settings) and 5.6 min (40 k-points) on 32 vCPUs (Intel Xeon).", "The learned potential PET-OMat, finite-difference Hessian to precondition DFT's relaxation (52 atoms): 38 s on 4 vCPUs (AMD EPYC).", "VASP, rVV10 relaxation (52 atoms, 12 k-points, 5 steps): 9.4 min on 32 vCPUs (AMD EPYC).", "VASP, rVV10 single point with band energies (52 atoms, 18 k-points, bands at 101 k-points): 20 min on 32 vCPUs (AMD EPYC).", "Together these used 20 vCPU-hours."]}}